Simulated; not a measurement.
{"formula": "K2AgPaSe4", "space_group": "P2/m", "property": "spin–orbit splittings at the band edges", "method": {"name": "r²SCAN with spin–orbit coupling", "program": "dft", "known_error": "In our tests on 11 semiconductors with no atom heavier than tellurium, r²SCAN's split-off energies were typically 5% under the measured ones (in Carrier and Wei, arXiv:cond-mat/0403409), while its gaps are usually too narrow, and its spin splittings have had only one test against measurement (Sakano et al., arXiv:1205.3005)."}, "notes": ["The bands, and so the gap, were made self-consistent with spin–orbit coupling, with no atom moved.", "The crystal has an inversion, which with time reversal keeps every level twofold, so no band's spins are split.", "Coordinates of k are in the reciprocal axes of the conventional cell.", "The remaining notes are on the crystal's structure and ground state.", "Few compounds of Pa have been made, so a missing competing phase is likelier than usual.", "r²SCAN+rVV10 puts Cu's and Ag's filled d levels too high, so such a compound's gap is typically 0.6 to 1.1 eV too narrow, and can close.", "With spin–orbit coupling a gap in r²SCAN+rVV10 is usually too narrow, so it needn't be nearer the real one than the gap without."], "structure": {"cell": {"a": 6.939, "b": 4.27, "c": 7.936, "beta": 108.35}, "sites": [["K", "1a", 0, 0, 0], ["K", "1e", 0.5, 0.5, 0], ["Ag", "1f", 0, 0.5, 0.5], ["Pa", "1g", 0.5, 0, 0.5], ["Se", "2m", 0.2523, 0, 0.704], ["Se", "2n", 0.2746, 0.5, 0.2925]], "relaxed_in": "r²SCAN+rVV10", "starting_structure": "a calculated one from the Alexandria database"}, "values": {"r²SCAN_gap_without_the_coupling_eV": 0.72, "r²SCAN_gap_with_the_coupling_eV": 0.5, "valence_top_at": "zone-boundary point k = (0, 0, 0.5)", "conduction_bottom_at": "zone-boundary point k = (0.5, 0.5, 0)", "valence_spin_splitting_meV": 0, "valence_spin_splitting_coefficient_α_eV_Å": 0, "conduction_spin_splitting_meV": 0, "conduction_spin_splitting_coefficient_α_eV_Å": 0}, "ground_state": {"method": "r²SCAN+rVV10", "program": "dft", "energy_above_hull_meV_per_atom": 40, "magnetic_order": "none"}, "notes_on_the_results": {"notes": ["Without the coupling, the conduction edge at the zone-boundary point k = (0.5, 0.5, −0.5) has three levels within 305 meV. With it, the second pair of levels there lies 454 meV higher than the first, and the third 694 meV higher. The closest fit to one threefold level has a split-off energy of 533 meV. That doesn't count as a value, since they may be unrelated f levels of Pa.", "Without the coupling, the valence edge isn't a threefold level that lies clear of the other bands, so it gets no split-off energy."]}, "run_times": {"this_property": ["r²SCAN single point, 2 runs (8 atoms): 16 s (48 k-points) and 31 s (180 k-points) on 4 vCPUs (Intel Xeon).", "r²SCAN single point with band energies (8 atoms, 100 k-points, bands at 169 k-points): 15 s on 16 vCPUs (Intel Xeon).", "r²SCAN single point with band energies (8 atoms, 100 k-points, bands at 41 k-points): 34 s on 4 vCPUs (Intel Xeon).", "r²SCAN+SOC single point with band energies (8 atoms, 72 k-points, with a search for the band edges over many further k-points): 13 s on 16 vCPUs (Intel Xeon).", "Together these used 13 vCPU-minutes."]}}